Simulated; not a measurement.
{"material": "TiRu on H-terminated diamond(001)", "family": "contacts to diamond", "design": {"semiconductor": "diamond", "face": "(001)", "contact": "TiRu", "termination": "H"}, "name": "TiRu on H-terminated diamond(001)", "semiconductor": "diamond", "semiconductor_face": "(001)", "contact": "TiRu", "contact_structure": "relaxed from COD 1537946", "contact_space_group": "Pm-3m", "spin": "none, so any magnetic order is left out", "terminating_element": "H", "segregated_element": null, "method": "Periodic cells of alternating semiconductor and contact, each with two interfaces and its own orientation of the contact, which takes the strain. The learned potential PET-MAD chose each cell's endings and arrangement. Our DFT code then relaxed all but the semiconductor's middle in r²SCAN (PAW, 480 eV). A barrier joins r²SCAN's Fermi level to the bulk's HSE06 band edges through the electrostatic potential in that middle, with spin–orbit coupling in the valence edge. It and the interface energy are means of the cell's two interfaces. The interface energy is against the bulk semiconductor and the strained contact, whose strain energy is the learned potential's, at the chemical potentials given, which are in the middle of any range that is left free, and against the pure element for any added atoms. That with no reservoir has each cell at the potentials that favour it least, of those that the two crystals allow. A relaxation has settled once its forces are under 0.12 eV/Å and the next step promises under 0.03 eV, or once they are under 0.35 eV/Å and two steps have gained under 0.03 eV.", "check_against_measurements": {"summary": "This method failed its comparison with measurements on such contacts. Against published hole barriers of 38 contacts on bare or terminated diamond, it was 0.62 eV off (root mean square), and 0.31 eV too high on average. The difference between two contacts or terminations was 0.66 eV off, which ties with the 0.67 eV of predicting none. Compounds and interface energies are unchecked. That comparison came before terminated faces were made to keep their order, and a rerun of most of those cases was no better. The calculated gap is 5.30 eV, against a measured 5.47 (as quoted by Baumann and Nemanich, Journal of Applied Physics 83, 2072, 1998). So these values are this method's, and aren't known to be a real contact's.", "properties": {}}, "notes": ["with one cell, the barrier is that of the arrangement found, and another search could give a different one", "every interface is clean and at 0 K; the search lets the outer 3 to 4 Å of each crystal mix, which for a reactive metal can take up most or all of the contact, as that may be only 11 Å thick", "the search is short and can miss the lowest arrangement, and the barriers have no image lowering or band bending", "the k-mesh is shifted to leave out the zone's centre, so states at a band's very edge aren't sampled; a negative barrier means that the Fermi level lies in the band, and its size is rough", "VASP supplied the band edges' small steps from the k-mesh to the true extrema, and the spin–orbit shift", "each face has one terminating atom for each of its outer atoms, and the search favoured arrangements that keep that layer on it under the contact"], "caution": "Some of these results are doubtful; see the notes after them.", "electron_barrier_eV": 4.87, "hole_barrier_eV": 0.43, "hse06_band_gap_eV": 5.3, "interface_energy_J_per_m2": 2.91, "interface_energy_with_no_reservoir_J_per_m2": 2.91, "values_are": "means over the cells", "cells_without_a_result": 0, "barrier_standard_error_eV": 0.14, "barrier_standard_error_is": "from the 0.14 eV by which such a contact's cells usually scatter", "chemical_potentials_against_the_elements_eV": {"C": 0.0, "Ti": -0.85, "Ru": -0.85}, "cells": [{"contact_face": "(110)", "contact_strains_percent": [0.6, -5.2], "area_angstrom2": 38.0, "formula": "C132H12Ru18Ti18", "electron_barrier_eV": 4.87, "hole_barrier_eV": 0.43, "interface_energy_J_per_m2": 2.91, "k_mesh": [6, 4, 1], "largest_force_eV_per_angstrom": 0.229, "relaxation_settled": true, "thickest_mixed_layer_angstrom": 0.0, "contact_atoms": 36, "contact_atoms_over_3.6_angstrom_from_the_semiconductors": 36, "structure_from_the_learned_potential": {"lattice_angstrom": [[5.035, 0.0, 0.0], [0.0, 7.553, 0.0], [-1.905, 2.49, 36.992]], "species": ["Ti", "Ti", "Ti", "Ru", "Ru", "Ru", "Ru", "Ru", "Ru", "Ti", "Ti", "Ti", "H", "H", "H", "H", "H", "H", "C", "C", "C", "C", "C", "C", "C", "C", "C", "C", "C", "C", "C", "C", "C", "C", "C", "C", "C", "C", "C", "C", "C", "C", "C", "C", "C", "C", "C", "C", "C", "C", "C", "C", "C", "C", "C", "C", "C", "C", "C", "C", "C", "C", "C", "C", "C", "C", "C", "C", "C", "C", "C", "C", "C", "C", "C", "C", "C", "C", "C", "C", "C", "C", "C", "C", "C", "C", "C", "C", "C", "C", "C", "C", "C", "C", "C", "C", "C", "C", "C", "C", "C", "C", "C", "C", "C", "C", "C", "C", "C", "C", "C", "C", "C", "C", "C", "C", "C", "C", "C", "C", "C", "C", "C", "C", "C", "C", "C", "C", "C", "C", "C", "C", "C", "C", "C", "C", "C", "C", "C", "C", "C", "C", "C", "C", "C", "C", "C", "C", "C", "C", "H", "H", "H", "H", "H", "H", "Ti", "Ti", "Ti", "Ru", "Ru", "Ru", "Ru", "Ru", "Ru", "Ti", "Ti", "Ti", "Ru", "Ru", "Ru", "Ti", "Ti", "Ti", "Ru", "Ru", "Ru", "Ti", "Ti", "Ti"], "cartesian_positions_angstrom": [[1.659, 5.066, -14.651], [5.017, 0.031, -14.652], [3.34, 2.548, -14.651], [2.5, 0.031, -14.689], [4.179, 5.067, -14.685], [0.821, 2.548, -14.685], [0.828, 6.319, -12.611], [2.504, 3.805, -12.613], [4.177, 1.291, -12.609], [3.344, 6.32, -12.431], [1.662, 1.286, -12.432], [5.022, 3.803, -12.405], [3.823, 1.269, -9.845], [1.244, 1.272, -9.832], [1.264, 3.795, -9.827], [1.222, 6.3, -9.839], [3.78, 3.782, -9.823], [3.799, 6.303, -9.83], [4.234, 3.781, -8.82], [0.811, 3.784, -8.822], [0.812, 1.266, -8.819], [4.232, 1.265, -8.824], [4.231, 6.3, -8.817], [0.81, 6.303, -8.821], [1.166, 0.008, -8.014], [1.166, 2.527, -8.015], [3.875, 0.006, -8.012], [3.875, 5.038, -8.014], [1.166, 5.043, -8.017], [3.875, 2.523, -8.013], [2.519, 0.008, -7.206], [2.52, 5.043, -7.207], [2.52, 2.524, -7.206], [5.04, 0.003, -7.024], [5.04, 2.524, -7.022], [5.039, 5.038, -7.023], [2.515, 3.786, -6.276], [2.519, 1.265, -6.278], [2.517, 6.302, -6.277], [5.038, 1.263, -6.175], [5.041, 3.781, -6.172], [5.04, 6.297, -6.174], [3.767, 3.778, -5.339], [1.276, 1.262, -5.336], [1.274, 3.782, -5.33], [3.762, 1.263, -5.336], [3.766, 6.299, -5.338], [1.272, 6.293, -5.333], [3.764, 0.004, -4.449], [1.27, 2.52, -4.448], [3.76, 5.038, -4.453], [3.765, 2.523, -4.449], [1.274, 5.039, -4.442], [1.27, 0.002, -4.451], [2.518, 0.0, -3.561], [2.518, 2.518, -3.561], [2.518, 5.036, -3.561], [0.0, 0.0, -3.561], [0.0, 2.518, -3.561], [0.0, 5.036, -3.561], [2.518, 1.259, -2.67], [2.518, 3.777, -2.67], [2.518, 6.294, -2.67], [0.0, 1.259, -2.67], [0.0, 3.777, -2.67], [5.036, 6.294, -2.67], [3.777, 6.294, -1.78], [3.777, 1.259, -1.78], [3.777, 3.777, -1.78], [1.259, 6.294, -1.78], [1.259, 1.259, -1.78], [1.259, 3.777, -1.78], [3.777, 7.553, -0.89], [3.777, 2.518, -0.89], [3.777, 5.036, -0.89], [1.259, 7.553, -0.89], [1.259, 2.518, -0.89], [1.259, 5.036, -0.89], [0.0, 5.036, 0.0], [0.0, 0.0, 0.0], [0.0, 2.518, 0.0], [2.518, 5.036, 0.0], [2.518, 0.0, 0.0], [2.518, 2.518, 0.0], [0.0, 6.294, 0.89], [0.0, 1.259, 0.89], [0.0, 3.777, 0.89], [2.518, 6.294, 0.89], [2.518, 1.259, 0.89], [2.518, 3.777, 0.89], [1.259, 3.777, 1.78], [1.259, 6.294, 1.78], [1.259, 1.259, 1.78], [3.777, 3.777, 1.78], [3.777, 6.294, 1.78], [3.777, 1.259, 1.78], [1.259, 5.036, 2.67], [1.259, 7.553, 2.67], [1.259, 2.518, 2.67], [3.777, 5.036, 2.67], [3.777, 7.553, 2.67], [3.777, 2.518, 2.67], [2.518, 2.518, 3.561], [2.518, 5.036, 3.561], [2.518, 0.0, 3.561], [5.036, 2.518, 3.561], [5.036, 5.036, 3.561], [5.036, 0.0, 3.561], [2.516, 6.295, 4.444], [2.516, 1.258, 4.442], [2.516, 3.776, 4.443], [5.034, 6.294, 4.458], [5.032, 3.778, 4.454], [-0.001, 1.257, 4.456], [1.272, 6.298, 5.339], [3.76, 6.295, 5.339], [3.758, 1.265, 5.334], [3.759, 3.778, 5.335], [1.273, 1.264, 5.335], [1.27, 3.779, 5.334], [3.76, 5.033, 6.223], [1.268, 2.522, 6.223], [1.271, 7.56, 6.223], [1.272, 5.036, 6.225], [3.756, 2.522, 6.223], [3.757, 0.005, 6.22], [5.033, 5.038, 7.061], [-0.006, 2.521, 7.057], [-0.004, 7.56, 7.06], [2.517, 5.038, 7.168], [2.514, 0.004, 7.167], [2.512, 2.522, 7.165], [5.032, 3.777, 7.913], [-0.004, 1.266, 7.914], [-0.002, 6.298, 7.911], [2.512, 1.265, 8.09], [2.517, 6.296, 8.092], [2.514, 3.779, 8.094], [3.865, 3.776, 8.901], [1.162, 3.777, 8.901], [3.863, 1.263, 8.9], [1.161, 1.266, 8.902], [3.869, 6.3, 8.904], [1.163, 6.3, 8.9], [0.8, 2.521, 9.709], [4.224, 2.518, 9.708], [0.804, 5.039, 9.703], [4.226, 5.037, 9.708], [4.225, 0.008, 9.711], [0.803, 0.006, 9.709], [1.243, 5.046, 10.713], [3.766, 0.006, 10.712], [1.213, 2.52, 10.725], [3.795, 2.517, 10.72], [3.804, 5.041, 10.722], [1.246, 0.011, 10.715], [4.798, 7.556, 13.356], [1.442, 5.039, 13.372], [3.123, 2.52, 13.376], [3.956, 5.046, 13.558], [2.288, 0.012, 13.564], [0.605, 2.523, 13.57], [0.599, 6.297, 15.633], [2.28, 3.782, 15.638], [3.957, 1.262, 15.636], [3.118, 6.298, 15.596], [1.437, 1.262, 15.599], [4.796, 3.781, 15.599], [0.598, 2.521, 17.869], [2.276, 7.556, 17.869], [3.955, 5.039, 17.87], [3.115, 2.521, 17.865], [4.793, 7.556, 17.865], [1.437, 5.04, 17.865], [3.953, 1.262, 20.071], [0.596, 6.297, 20.072], [2.275, 3.78, 20.071], [1.435, 1.262, 20.074], [3.113, 6.298, 20.075], [4.792, 3.781, 20.075]]}, "structure_relaxed_in_r2scan": {"lattice_angstrom": [[5.035, 0.0, 0.0], [0.0, 7.553, 0.0], [-1.929, 2.493, 37.571]], "species": ["Ti", "Ti", "Ti", "Ru", "Ru", "Ru", "Ru", "Ru", "Ru", "Ti", "Ti", "Ti", "H", "H", "H", "H", "H", "H", "C", "C", "C", "C", "C", "C", "C", "C", "C", "C", "C", "C", "C", "C", "C", "C", "C", "C", "C", "C", "C", "C", "C", "C", "C", "C", "C", "C", "C", "C", "C", "C", "C", "C", "C", "C", "C", "C", "C", "C", "C", "C", "C", "C", "C", "C", "C", "C", "C", "C", "C", "C", "C", "C", "C", "C", "C", "C", "C", "C", "C", "C", "C", "C", "C", "C", "C", "C", "C", "C", "C", "C", "C", "C", "C", "C", "C", "C", "C", "C", "C", "C", "C", "C", "C", "C", "C", "C", "C", "C", "C", "C", "C", "C", "C", "C", "C", "C", "C", "C", "C", "C", "C", "C", "C", "C", "C", "C", "C", "C", "C", "C", "C", "C", "C", "C", "C", "C", "C", "C", "C", "C", "C", "C", "C", "C", "C", "C", "C", "C", "C", "C", "H", "H", "H", "H", "H", "H", "Ti", "Ti", "Ti", "Ru", "Ru", "Ru", "Ru", "Ru", "Ru", "Ti", "Ti", "Ti", "Ru", "Ru", "Ru", "Ti", "Ti", "Ti", "Ru", "Ru", "Ru", "Ti", "Ti", "Ti"], "cartesian_positions_angstrom": [[1.67, 5.065, -14.986], [5.027, 0.03, -14.989], [3.349, 2.548, -14.986], [2.509, 0.03, -15.048], [4.188, 5.066, -15.047], [0.83, 2.548, -15.047], [0.833, 6.324, -12.961], [2.509, 3.807, -12.959], [4.186, 1.29, -12.961], [3.351, 6.324, -12.743], [1.667, 1.289, -12.743], [5.027, 3.807, -12.735], [3.811, 1.259, -9.841], [1.234, 1.255, -9.845], [1.252, 3.776, -9.837], [1.232, 6.297, -9.846], [3.794, 3.776, -9.832], [3.807, 6.29, -9.838], [4.23, 3.776, -8.825], [0.816, 3.779, -8.83], [0.814, 1.26, -8.829], [4.23, 1.261, -8.827], [4.231, 6.293, -8.825], [0.815, 6.296, -8.832], [1.171, 0.002, -8.02], [1.169, 2.519, -8.02], [3.869, 0.0, -8.021], [3.866, 5.036, -8.019], [1.171, 5.038, -8.02], [3.868, 2.518, -8.018], [2.521, 0.001, -7.212], [2.518, 5.038, -7.21], [2.519, 2.518, -7.211], [5.037, 0.004, -7.028], [5.037, 2.52, -7.027], [5.038, 5.038, -7.028], [2.516, 3.778, -6.286], [2.52, 1.259, -6.285], [2.518, 6.297, -6.284], [5.034, 1.262, -6.175], [5.037, 3.78, -6.178], [5.036, 6.298, -6.178], [3.763, 3.777, -5.343], [1.274, 1.258, -5.341], [1.272, 3.777, -5.341], [3.762, 1.259, -5.337], [3.764, 6.295, -5.34], [1.273, 6.294, -5.341], [3.764, -0.0, -4.449], [1.272, 2.518, -4.452], [3.762, 5.035, -4.452], [3.763, 2.52, -4.451], [1.273, 5.035, -4.45], [1.272, -0.001, -4.45], [2.518, 0.0, -3.561], [2.518, 2.518, -3.561], [2.518, 5.036, -3.561], [0.0, 0.0, -3.561], [0.0, 2.518, -3.561], [0.0, 5.036, -3.561], [2.518, 1.259, -2.67], [2.518, 3.777, -2.67], [2.518, 6.294, -2.67], [0.0, 1.259, -2.67], [0.0, 3.777, -2.67], [5.036, 6.294, -2.67], [3.777, 6.294, -1.78], [3.777, 1.259, -1.78], [3.777, 3.777, -1.78], [1.259, 6.294, -1.78], [1.259, 1.259, -1.78], [1.259, 3.777, -1.78], [3.777, 7.553, -0.89], [3.777, 2.518, -0.89], [3.777, 5.036, -0.89], [1.259, 7.553, -0.89], [1.259, 2.518, -0.89], [1.259, 5.036, -0.89], [0.0, 5.036, 0.0], [0.0, 0.0, 0.0], [0.0, 2.518, 0.0], [2.518, 5.036, 0.0], [2.518, 0.0, 0.0], [2.518, 2.518, 0.0], [0.0, 6.294, 0.89], [0.0, 1.259, 0.89], [0.0, 3.777, 0.89], [2.518, 6.294, 0.89], [2.518, 1.259, 0.89], [2.518, 3.777, 0.89], [1.259, 3.777, 1.78], [1.259, 6.294, 1.78], [1.259, 1.259, 1.78], [3.777, 3.777, 1.78], [3.777, 6.294, 1.78], [3.777, 1.259, 1.78], [1.259, 5.036, 2.67], [1.259, 7.553, 2.67], [1.259, 2.518, 2.67], [3.777, 5.036, 2.67], [3.777, 7.553, 2.67], [3.777, 2.518, 2.67], [2.518, 2.518, 3.561], [2.518, 5.036, 3.561], [2.518, 0.0, 3.561], [5.036, 2.518, 3.561], [5.036, 5.036, 3.561], [5.036, 0.0, 3.561], [2.517, 6.294, 4.447], [2.518, 1.259, 4.447], [2.517, 3.777, 4.447], [5.037, 6.294, 4.46], [5.036, 3.776, 4.46], [0.0, 1.259, 4.461], [1.275, 6.295, 5.347], [3.761, 6.294, 5.345], [3.76, 1.259, 5.346], [3.76, 3.778, 5.345], [1.276, 1.26, 5.346], [1.274, 3.779, 5.346], [3.764, 5.036, 6.235], [1.272, 2.52, 6.232], [1.274, 7.554, 6.234], [1.273, 5.036, 6.235], [3.762, 2.519, 6.234], [3.763, -0.0, 6.235], [5.036, 5.036, 7.07], [0.0, 2.516, 7.069], [0.001, 7.554, 7.07], [2.518, 5.033, 7.176], [2.517, -0.002, 7.179], [2.516, 2.515, 7.175], [5.034, 3.777, 7.919], [-0.001, 1.259, 7.922], [-0.0, 6.295, 7.921], [2.517, 1.258, 8.104], [2.518, 6.291, 8.105], [2.516, 3.774, 8.102], [3.865, 3.777, 8.914], [1.167, 3.776, 8.915], [3.865, 1.256, 8.916], [1.168, 1.255, 8.916], [3.867, 6.292, 8.917], [1.168, 6.296, 8.916], [0.807, 2.515, 9.724], [4.222, 2.517, 9.724], [0.809, 5.035, 9.725], [4.224, 5.033, 9.729], [4.224, -0.002, 9.729], [0.813, -0.001, 9.733], [1.24, 5.036, 10.737], [3.787, -0.002, 10.736], [1.227, 2.513, 10.737], [3.799, 2.516, 10.738], [3.803, 5.034, 10.741], [1.246, -0.001, 10.741], [4.776, 7.558, 13.629], [1.417, 5.04, 13.636], [3.103, 2.522, 13.642], [3.935, 5.041, 13.852], [2.259, 0.004, 13.856], [0.584, 2.521, 13.856], [0.579, 6.299, 15.939], [2.259, 3.782, 15.941], [3.938, 1.264, 15.94], [3.098, 6.3, 15.88], [1.419, 1.263, 15.882], [4.777, 3.782, 15.883], [0.58, 2.523, 18.14], [2.259, 7.558, 18.14], [3.938, 5.04, 18.14], [3.098, 2.522, 18.118], [4.776, 7.558, 18.118], [1.42, 5.041, 18.118], [3.937, 1.264, 20.323], [0.58, 6.299, 20.323], [2.259, 3.782, 20.323], [1.419, 1.264, 20.346], [3.098, 6.299, 20.347], [4.777, 3.782, 20.346]]}}], "notes_on_the_results": {"notes": ["at hole barriers under 0.59 eV the Fermi level is inside r²SCAN's own valence band, whose holes may hold the barrier up"]}, "run_times": ["structure search with the learned potential PET-MAD, 2 runs (180 to 234 atoms): 1,351 to 1,925 s each on 16 vCPUs (AMD EPYC).", "r²SCAN relaxation in our DFT code (180 atoms): 486 s on 16 vCPUs (AMD EPYC).", "r²SCAN single point in our DFT code (180 atoms): 983 s on 16 vCPUs (AMD EPYC)."]}